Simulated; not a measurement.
{"series": "The Al vacancy on Al (fcc)", "what_changes": "the face", "about": "These values are gathered from the members' own records, and the series may have further members that aren't given here. A pair of members is compared in the methods that have both. The methods disagree on it if two put it in opposite orders, each by more than any stated margin, and it's otherwise too close to tell if one is within that margin. Signs are counted likewise. A percentage is null where the mean size is within the margin. Agreement between methods doesn't show that they're right.", "quantities": [{"quantity": "its migration barrier in the easiest direction, in eV", "methods_and_checks": ["Plane-wave DFT, on the structures of each member's meta-GGA, which began from a learned potential's search. PBEsol and RPBE are single points. A migration barrier is the highest saddle of the lowest route found on which the defect advances without end, over the lowest form that has the same atoms, which needn't lie on that route. The faces are bare and relaxed, and are ideal cuts unless a note says otherwise. A plane's energy here is the mean of an ideal cut's two sides, so a single face of another plane can be lower. This method missed its lab check. The main method differed from 11 measured barriers of a metal's own adatom, on faces of Al, Cu, Ir, Rh and W, by 22% on average (9 too high), and gave no value for 1 more. Our limit for passing is 20%. Vacancies, formation energies and compounds' faces are unchecked."], "members": [{"member": "(110)", "note": "Its cell has 160 sites.", "r²SCAN": 0.58, "PBEsol": 0.57, "RPBE": 0.53}, {"member": "(111)", "note": "Its cell has 150 sites.", "r²SCAN": 0.59, "PBEsol": 0.51, "RPBE": 0.48}, {"member": "(210)", "note": "Its cell has 180 sites. In r²SCAN the Al adatom on (210) forms for under 0.15 eV in the larger slab, so in equilibrium this face wouldn't stay as it was cut. In r²SCAN the Al vacancy on (210) forms for under 0.15 eV in the larger slab, so in equilibrium this face wouldn't stay as it was cut.", "r²SCAN": 0.62, "PBEsol": 0.59, "RPBE": 0.51}, {"member": "(311)", "note": "Its cell has 132 sites.", "r²SCAN": 0.53, "PBEsol": 0.48, "RPBE": 0.46}, {"member": "(331)", "note": "Its cell has 135 sites.", "r²SCAN": 0.56, "PBEsol": 0.54, "RPBE": 0.48}], "agreement": {"margin": 0.05, "all methods": {"on_each_member's_sign": {"agree": 5, "disagree": 0}, "on_each_pair's_order": {"agree": 0, "disagree": 0, "too_close_to_tell": 10}}, "PBEsol against r²SCAN": {"on_each_member's_sign": {"agree": 5, "disagree": 0}, "on_each_pair's_order": {"agree": 1, "disagree": 0, "too_close_to_tell": 9}, "mean_difference": -0.038, "mean_absolute_difference_as_percent_of_the_mean_size": 6.6, "mean_absolute_difference_in_changes_between_members_as_percent_of_their_mean_size": null}, "RPBE against r²SCAN": {"on_each_member's_sign": {"agree": 5, "disagree": 0}, "on_each_pair's_order": {"agree": 0, "disagree": 0, "too_close_to_tell": 10}, "mean_difference": -0.084, "mean_absolute_difference_as_percent_of_the_mean_size": 14.6, "mean_absolute_difference_in_changes_between_members_as_percent_of_their_mean_size": null}}}, {"quantity": "its activation energy in the easiest direction, with its effective formation from the bulk at the exact composition, in eV", "methods_and_checks": ["Plane-wave DFT, on the structures of each member's meta-GGA, which began from a learned potential's search. PBEsol and RPBE are single points. A migration barrier is the highest saddle of the lowest route found on which the defect advances without end, over the lowest form that has the same atoms, which needn't lie on that route. The faces are bare and relaxed, and are ideal cuts unless a note says otherwise. A plane's energy here is the mean of an ideal cut's two sides, so a single face of another plane can be lower. This method missed its lab check. The main method differed from 11 measured barriers of a metal's own adatom, on faces of Al, Cu, Ir, Rh and W, by 22% on average (9 too high), and gave no value for 1 more. Our limit for passing is 20%. Vacancies, formation energies and compounds' faces are unchecked."], "members": [{"member": "(110)", "note": "Its cell has 160 sites.", "r²SCAN": 0.83, "PBEsol": 0.81, "RPBE": 0.71}, {"member": "(111)", "note": "Its cell has 150 sites.", "r²SCAN": 1.11, "PBEsol": 1.04, "RPBE": 0.92}, {"member": "(311)", "note": "Its cell has 132 sites.", "r²SCAN": 0.78, "PBEsol": 0.76, "RPBE": 0.69}, {"member": "(331)", "note": "Its cell has 135 sites.", "r²SCAN": 0.72}], "agreement": {"margin": 0.05, "all methods": {"on_each_member's_sign": {"agree": 3, "disagree": 0}, "on_each_pair's_order": {"agree": 2, "disagree": 0, "too_close_to_tell": 1}}, "PBEsol against r²SCAN": {"on_each_member's_sign": {"agree": 3, "disagree": 0}, "on_each_pair's_order": {"agree": 2, "disagree": 0, "too_close_to_tell": 1}, "mean_difference": -0.0367, "mean_absolute_difference_as_percent_of_the_mean_size": 4.0, "mean_absolute_difference_in_changes_between_members_as_percent_of_their_mean_size": 15.2}, "RPBE against r²SCAN": {"on_each_member's_sign": {"agree": 3, "disagree": 0}, "on_each_pair's_order": {"agree": 2, "disagree": 0, "too_close_to_tell": 1}, "mean_difference": -0.133, "mean_absolute_difference_as_percent_of_the_mean_size": 14.7, "mean_absolute_difference_in_changes_between_members_as_percent_of_their_mean_size": 30.3}}}]}